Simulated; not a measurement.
{"layers_of": "NH", "formula": "HN", "series": "Only the coverage changes.", "face": "Ru(0001)", "about": "Part of a network of reactions for the thermal atomic layer deposition of Ru on itself. The slab was cut from the crystal at rev-vdW-DF2's lattice (a = 2.711, c = 4.276 Å), and is 6.4 Å thick, with its lowest 50% of atoms held. In rev-vdW-DF2's tests of this slab with Cl, CO and an adatom, a finer k-mesh than the energies' moved an energy of adsorption by up to 0.01 eV (0.5%), a wider cell (where the site was the same) by 0.01 eV (0.6%), and more held layers by 0.07 eV (3.3%), where the percentages are of those energies' mean size.", "method": "Plane-wave PAW DFT in our DFT code. rev-vdW-DF2 made the structures and vibrations, from starts that learned potentials proposed, and r²SCAN+rVV10, optB88-vdW and RPBE are single points on those structures. optB88-vdW is close kin to rev-vdW-DF2, so their agreement shows little. RPBE has no dispersion, so it binds large fragments too weakly, to the slab and to each other. A star marks what is adsorbed. Energies are electronic, with no zero-point energy unless they say so. PET-MAD ran with D3 dispersion. The slab is Ru64, with its lowest 32 atoms held, in a cell of 1.02 nm² by 22.5 Å, with a dipole correction. Its k-mesh is 2×2 shifted for structures and 3×3 shifted for energies, which are extrapolated from a Gaussian smearing of 0.2 eV. Each energy had a search for lower electronic states. rev-vdW-DF2's also tested for a magnet, and the other methods have spin only where it found one. Each layer is the lowest that was found with every copy whole and touching the slab, and with no atom of the slab over about 1.8 Å from its site. It has to repeat with the cell, so an order that doesn't fit is missed. Copies may not come within bonding distance, of about 1.25 single bonds, except by metal, Si or B atoms, or as bare P. Nothing here tests a layer against breaking up, or against a compound of the film.", "known_errors": ["Against 9 binding energies of H, O and small molecules on Ru, Rh and Ir, derived from measurements, the mean absolute error was 0.33 eV (29% of the mean size) in rev-vdW-DF2, 0.49 (43%) in r²SCAN+rVV10, 0.33 (29%) in optB88-vdW and 0.29 (25%) in RPBE. In rev-vdW-DF2, all of them were too strong. RPBE's error is mostly that of NH₃ and two alkanes, which it binds too weakly or not at all. In rev-vdW-DF2, 7 differences between them of over 0.2 eV (0.61 on average) were 25% off, and 100% had the right sign. So rev-vdW-DF2 missed our pass mark (0.2 eV and 25%, with differences under 50% off and 85% right in sign). Trends between faces are barely tested. No measured case had a halogen, a precursor or a large ligand, or was on Mo or a compound.", "Against the 7 densest layers seen in vacuum on Ru and Rh, the mean absolute error was 0.10 of a layer (17% of the mean size) in rev-vdW-DF2, 0.14 (23%) in r²SCAN+rVV10, 0.10 (17%) in optB88-vdW and 0.08 (14%) in RPBE. Ours end where one more molecule binds by under 30 kT, partly at assumed temperatures, and Cl's and Br's were 56% and 31% too dense in rev-vdW-DF2, though slow sticking may limit the measured ones. Against 2 measured falls of binding with coverage on Ru, the mean absolute error was 0.18 eV (41% of the mean size) in rev-vdW-DF2, 0.15 (34%) in r²SCAN+rVV10, 0.18 (40%) in optB88-vdW and 0.07 (16%) in RPBE. So rev-vdW-DF2 met our pass mark (20% in the layers, and 0.2 eV and 50% in the falls). No measured case was of a large ligand, or on Mo or a compound.", "For 42 random fragments and faces, a search twice as long from another seed differed by 0.010 eV a copy on average over 216 counts (4% of their mean change with coverage), and 0.24 at worst, where no atom of the slab had moved by over 0.8 Å. Where one had, it was 0.037 eV a copy on average over 69 counts (11% of their mean change with coverage), and 0.23 at worst.", "In 54 random cases with no spin in the narrower cells, VASP's r²SCAN+rVV10 gave the changes in a copy's mean energy with coverage within 0.011 eV of this program's on average (2.4% of their mean size), and 0.05 eV at worst."], "search": "At each count the learned potential PET-MAD began 64 to 96 relaxations, of ordered and random arrangements and of changes to the lowest. Another learned potential also ranked the lowest, with short anneals. DFT relaxed up to 4 of each count, and a lower one may exist.", "reaction": "NH3(g) → NH* + H2(g)", "how_to_read": "A further copy's energy is the mean for those added since the row before. Structures have z from the clean slab's highest atom. Distances between copies leave out H. Only the last listed copy vibrates, with everything else still, and it needn't be a typical one.", "clean_face_in_rev-vdW-DF2": {"sides_Å": [[10.84, 0.0], [-5.42, 9.39]], "repeats_of_its_smallest_cell": 16, "work_function_eV": 5.3, "highest_atoms_Å": "Ru 0.01 1.56 -2.06; Ru -1.35 3.91 -2.06; Ru -2.70 6.26 -2.06; Ru -4.06 8.60 -2.06; Ru 2.72 1.56 -2.06; Ru 1.36 3.91 -2.06; Ru 0.01 6.26 -2.06; Ru -1.35 8.60 -2.06; Ru 5.43 1.56 -2.06; Ru 4.07 3.91 -2.06; Ru 2.72 6.26 -2.06; Ru 1.36 8.60 -2.06; Ru 8.14 1.56 -2.06; Ru 6.78 3.91 -2.06; Ru 5.43 6.26 -2.06; Ru 4.07 8.60 -2.06; Ru 1.36 0.78 0.00; Ru 0.00 3.13 0.00; Ru -1.35 5.48 0.00; Ru -2.71 7.82 0.00; Ru 4.07 0.78 0.00; Ru 2.71 3.13 0.00; Ru 1.36 5.48 0.00; Ru 0.00 7.82 0.00; Ru 6.78 0.78 0.00; Ru 5.42 3.13 0.00; Ru 4.07 5.48 0.00; Ru 2.71 7.82 0.00; Ru 9.49 0.78 0.00; Ru 8.13 3.13 0.00; Ru 6.78 5.48 0.00; Ru 5.42 7.82 0.00"}, "layers": [{"copies": 1, "per_nm²": 1.0, "each_further_copy_eV": {"rev-vdW-DF2": -0.81, "r²SCAN+rVV10": -0.86, "optB88-vdW": -0.8, "RPBE": -0.26, "range": "0.60 eV, 88% of their mean size (0.06 eV without RPBE)", "signs": "agree"}, "in_rev-vdW-DF2": {"copies_by_their_bonds": {"N to 3 Ru": 1}, "bonds_to_the_slab_Å": {"N–Ru": "2.01"}, "mean_bader_charge_e": -0.64, "work_function_eV": 4.99, "largest_move_of_a_slab_atom_Å": 0.12, "the_last_copy's_wavenumbers_cm-1": "425 427 518 713 715 3350", "structure_Å": "N 8.14 1.56 1.21; H 8.13 1.57 2.23"}}, {"copies": 4, "per_nm²": 3.9, "each_further_copy_eV": {"rev-vdW-DF2": -0.69, "r²SCAN+rVV10": -0.73, "optB88-vdW": -0.69, "RPBE": -0.16, "range": "0.57 eV, 100% of their mean size (0.04 eV without RPBE)", "signs": "agree"}, "mean_of_all_copies_eV": {"rev-vdW-DF2": -0.72, "r²SCAN+rVV10": -0.76, "optB88-vdW": -0.72, "RPBE": -0.18}, "in_rev-vdW-DF2": {"copies_by_their_bonds": {"N to 3 Ru": 4}, "bonds_to_the_slab_Å": {"N–Ru": "2.02"}, "to_the_nearest_other_copy_Å": "5.42", "mean_bader_charge_e": -0.67, "work_function_eV": 4.07, "largest_move_of_a_slab_atom_Å": 0.12, "the_last_copy's_wavenumbers_cm-1": "414 414 522 700 702 3379", "structure_Å": "N 1.36 3.91 1.24; H 1.37 3.91 2.27; N 4.07 8.60 1.24; H 4.08 8.60 2.27; N -1.35 8.60 1.24; H -1.34 8.60 2.27; N 6.78 3.91 1.24; H 6.79 3.91 2.27"}}, {"copies": 6, "per_nm²": 5.9, "each_further_copy_eV": {"rev-vdW-DF2": -0.3, "r²SCAN+rVV10": -0.28, "optB88-vdW": -0.28, "RPBE": 0.23, "range": "0.53 eV, 194% of their mean size (0.02 eV without RPBE)", "signs": "differ, but only by RPBE's"}, "mean_of_all_copies_eV": {"rev-vdW-DF2": -0.58, "r²SCAN+rVV10": -0.6, "optB88-vdW": -0.57, "RPBE": -0.04}, "in_rev-vdW-DF2": {"copies_by_their_bonds": {"N to 3 Ru": 6}, "bonds_to_the_slab_Å": {"N–Ru": "1.98 to 2.04"}, "to_the_nearest_other_copy_Å": "2.82 to 3.18", "mean_bader_charge_e": -0.65, "work_function_eV": 3.56, "largest_move_of_a_slab_atom_Å": 0.16, "the_last_copy's_wavenumbers_cm-1": "383 387 618 728 734 3352", "structure_Å": "N 1.36 3.86 1.26; H 1.37 3.85 2.28; N -1.39 8.64 1.29; H -1.40 8.65 2.32; N 4.04 8.69 1.29; H 4.03 8.69 2.31; N 5.38 6.22 1.37; H 5.37 6.20 2.40; N 6.81 3.79 1.26; H 6.81 3.77 2.28; N 1.35 7.04 1.48; H 1.35 7.04 2.50"}}, {"copies": 8, "per_nm²": 7.9, "each_further_copy_eV": {"rev-vdW-DF2": -0.38, "r²SCAN+rVV10": -0.31, "optB88-vdW": -0.35, "RPBE": 0.1, "range": "0.48 eV, 168% of their mean size (0.07 eV without RPBE)", "signs": "differ, but only by RPBE's"}, "mean_of_all_copies_eV": {"rev-vdW-DF2": -0.53, "r²SCAN+rVV10": -0.53, "optB88-vdW": -0.52, "RPBE": -0.01}, "in_rev-vdW-DF2": {"copies_by_their_bonds": {"N to 3 Ru": 8}, "bonds_to_the_slab_Å": {"N–Ru": "1.99 to 2.02"}, "to_the_nearest_other_copy_Å": "3.16", "mean_bader_charge_e": -0.65, "work_function_eV": 3.14, "largest_move_of_a_slab_atom_Å": 0.16, "the_last_copy's_wavenumbers_cm-1": "371 397 601 687 731 3361", "structure_Å": "N 5.42 6.25 1.35; H 5.42 6.23 2.38; N -2.71 4.62 1.45; H -2.71 4.63 2.47; N -2.71 9.32 1.45; H -2.71 9.32 2.47; N 5.42 1.55 1.35; H 5.42 1.53 2.38; N 0.00 1.55 1.35; H 0.00 1.53 2.38; N 0.00 6.25 1.35; H 0.00 6.22 2.38; N 2.71 9.32 1.45; H 2.71 9.32 2.47; N 2.71 4.62 1.45; H 2.71 4.63 2.47"}}, {"copies": 10, "per_nm²": 9.8, "each_further_copy_eV": {"rev-vdW-DF2": -0.08, "r²SCAN+rVV10": -0.13, "optB88-vdW": -0.04, "RPBE": 0.58, "range": "0.71 eV, 342% of their mean size (0.09 eV without RPBE)", "signs": "differ, but only by RPBE's"}, "mean_of_all_copies_eV": {"rev-vdW-DF2": -0.44, "r²SCAN+rVV10": -0.45, "optB88-vdW": -0.42, "RPBE": 0.11}, "in_rev-vdW-DF2": {"copies_by_their_bonds": {"N to 3 Ru": 10}, "bonds_to_the_slab_Å": {"N–Ru": "1.98 to 2.04"}, "to_the_nearest_other_copy_Å": "2.72 to 3.15", "mean_bader_charge_e": -0.64, "work_function_eV": 2.71, "largest_move_of_a_slab_atom_Å": 0.24, "the_last_copy's_wavenumbers_cm-1": "382 400 604 673 708 3352", "structure_Å": "N 2.71 4.62 1.45; H 2.72 4.67 2.48; N 0.13 6.36 1.38; H 0.13 6.32 2.41; N -2.71 6.36 1.34; H -2.70 6.39 2.37; N 0.02 1.46 1.33; H 0.02 1.46 2.35; N 5.29 6.36 1.38; H 5.29 6.32 2.41; N -1.32 3.84 1.37; H -1.32 3.82 2.40; N 5.40 1.46 1.33; H 5.40 1.46 2.35; N 6.74 3.84 1.38; H 6.74 3.81 2.41; N -2.71 9.40 1.44; H -2.71 9.40 2.47; N 2.71 9.30 1.45; H 2.71 9.30 2.48"}}, {"copies": 12, "per_nm²": 11.8, "each_further_copy_eV": {"rev-vdW-DF2": 0.45, "r²SCAN+rVV10": 0.41, "optB88-vdW": 0.5, "RPBE": 1.15, "range": "0.74 eV, 118% of their mean size (0.09 eV without RPBE)", "signs": "agree"}, "mean_of_all_copies_eV": {"rev-vdW-DF2": -0.29, "r²SCAN+rVV10": -0.31, "optB88-vdW": -0.27, "RPBE": 0.28}, "in_rev-vdW-DF2": {"copies_by_their_bonds": {"N to 3 Ru": 12}, "bonds_to_the_slab_Å": {"N–Ru": "1.97 to 2.02"}, "to_the_nearest_other_copy_Å": "2.67 to 3.00", "mean_bader_charge_e": -0.63, "work_function_eV": 2.31, "largest_move_of_a_slab_atom_Å": 0.23, "the_last_copy's_wavenumbers_cm-1": "510 526 595 789 816 3303", "structure_Å": "N 2.85 6.18 1.40; H 2.78 6.22 2.43; N 0.14 1.48 1.40; H 0.07 1.52 2.43; N -1.40 3.96 1.38; H -1.42 3.98 2.40; N 4.06 2.35 1.45; H 4.03 2.37 2.48; N 6.62 4.00 1.34; H 6.62 4.00 2.36; N -1.51 8.70 1.33; H -1.51 8.70 2.36; N 4.17 8.55 1.35; H 4.19 8.53 2.38; N 6.77 7.05 1.45; H 6.74 7.06 2.47; N 1.31 8.66 1.37; H 1.29 8.67 2.40; N -0.06 6.27 1.37; H -0.09 6.28 2.40; N 8.07 1.58 1.38; H 8.04 1.59 2.40; N 1.46 3.85 1.35; H 1.48 3.84 2.38"}}, {"copies": 14, "per_nm²": 13.8, "each_further_copy_eV": {"rev-vdW-DF2": 0.98, "r²SCAN+rVV10": 0.95, "optB88-vdW": 1.04, "RPBE": 1.73, "range": "0.78 eV, 66% of their mean size (0.09 eV without RPBE)", "signs": "agree"}, "mean_of_all_copies_eV": {"rev-vdW-DF2": -0.11, "r²SCAN+rVV10": -0.13, "optB88-vdW": -0.08, "RPBE": 0.49}, "in_rev-vdW-DF2": {"copies_by_their_bonds": {"N to 3 Ru": 14}, "bonds_to_the_slab_Å": {"N–Ru": "1.96 to 2.00"}, "to_the_nearest_other_copy_Å": "2.62 to 2.99", "mean_bader_charge_e": -0.63, "work_function_eV": 1.98, "largest_move_of_a_slab_atom_Å": 0.21, "the_last_copy's_wavenumbers_cm-1": "527 532 588 807 822 3250", "structure_Å": "N 1.35 3.89 1.36; H 1.35 3.91 2.39; N -4.06 8.61 1.38; H -4.07 8.61 2.41; N -0.08 1.56 1.37; H -0.09 1.57 2.40; N 6.78 2.35 1.46; H 6.78 2.35 2.49; N 1.36 8.74 1.36; H 1.36 8.73 2.39; N 5.47 6.20 1.37; H 5.46 6.18 2.40; N -0.02 6.27 1.37; H 0.00 6.26 2.40; N 4.03 8.68 1.37; H 4.02 8.68 2.40; N -2.76 6.19 1.37; H -2.75 6.18 2.40; N -1.32 8.68 1.37; H -1.30 8.68 2.40; N 4.18 3.85 1.36; H 4.17 3.85 2.39; N 2.79 1.56 1.37; H 2.80 1.57 2.40; N -1.47 3.84 1.36; H -1.46 3.85 2.39; N 2.73 6.27 1.36; H 2.71 6.26 2.39"}}, {"copies": 16, "per_nm²": 15.7, "each_further_copy_eV": {"rev-vdW-DF2": 1.51, "r²SCAN+rVV10": 1.5, "optB88-vdW": 1.57, "RPBE": 2.29, "range": "0.79 eV, 46% of their mean size (0.07 eV without RPBE)", "signs": "agree"}, "mean_of_all_copies_eV": {"rev-vdW-DF2": 0.09, "r²SCAN+rVV10": 0.08, "optB88-vdW": 0.12, "RPBE": 0.71}, "in_rev-vdW-DF2": {"copies_by_their_bonds": {"N to 3 Ru": 16}, "bonds_to_the_slab_Å": {"N–Ru": "1.96 to 1.97"}, "to_the_nearest_other_copy_Å": "2.71", "mean_bader_charge_e": -0.62, "work_function_eV": 1.84, "largest_move_of_a_slab_atom_Å": 0.19, "the_last_copy's_wavenumbers_cm-1": "548 549 595 813 816 3249", "structure_Å": "N 2.71 1.56 1.38; H 2.71 1.56 2.41; N -2.71 6.26 1.38; H -2.71 6.26 2.41; N 2.71 6.26 1.38; H 2.71 6.26 2.41; N 0.00 1.56 1.38; H 0.00 1.57 2.41; N 5.42 1.56 1.38; H 5.42 1.56 2.41; N -1.35 3.91 1.38; H -1.36 3.91 2.41; N 0.00 6.26 1.38; H 0.00 6.26 2.41; N 5.42 6.26 1.38; H 5.42 6.26 2.41; N 6.78 3.91 1.38; H 6.78 3.91 2.41; N 4.07 8.61 1.38; H 4.07 8.61 2.41; N -4.06 8.61 1.38; H -4.07 8.61 2.41; N 1.36 3.91 1.38; H 1.36 3.91 2.41; N 1.36 8.61 1.38; H 1.36 8.61 2.41; N 8.13 1.56 1.38; H 8.13 1.56 2.41; N -1.35 8.61 1.38; H -1.35 8.61 2.41; N 4.07 3.91 1.38; H 4.07 3.91 2.41"}}, {"copies": 17, "per_nm²": 16.7, "each_further_copy_eV": {"rev-vdW-DF2": 8.47, "r²SCAN+rVV10": 8.94, "optB88-vdW": 8.27, "RPBE": 8.85, "range": "0.67 eV, 8% of their mean size (0.67 eV without RPBE)", "signs": "agree"}, "mean_of_all_copies_eV": {"rev-vdW-DF2": 0.58, "r²SCAN+rVV10": 0.6, "optB88-vdW": 0.6, "RPBE": 1.19}, "in_rev-vdW-DF2": {"copies_by_their_bonds": {"N to 3 Ru": 15, "N to 2 Ru": 2}, "bonds_to_the_slab_Å": {"N–Ru": "1.84 to 2.09"}, "to_the_nearest_other_copy_Å": "2.19 to 2.64", "mean_bader_charge_e": -0.58, "work_function_eV": 2.35, "largest_move_of_a_slab_atom_Å": 0.74, "the_last_copy_is_bonded": "N to 2 Ru", "the_last_copy's_wavenumbers_cm-1": "385 478 543 927 982 3213", "structure_Å": "N 5.42 4.71 1.45; H 5.57 4.67 2.47; N 2.22 6.34 1.28; H 2.11 6.20 2.30; N 1.34 2.28 1.50; H 1.29 2.28 2.52; N 0.10 4.54 1.58; H 0.57 4.50 2.49; N 4.22 7.22 1.48; H 4.17 7.47 2.48; N 6.77 2.34 1.44; H 6.76 2.31 2.47; N 2.73 0.03 1.48; H 2.79 0.08 2.51; N 0.09 6.74 0.99; H 0.18 6.93 1.99; N 6.70 7.05 1.40; H 6.56 7.06 2.42; N 8.00 4.61 1.57; H 7.85 4.50 2.58; N 0.02 9.30 1.35; H -0.06 9.01 2.33; N -1.80 6.98 2.15; H -2.55 6.61 2.76; N 2.70 9.38 1.48; H 2.65 9.41 2.51; N 9.48 2.35 1.47; H 9.49 2.38 2.51; N 0.04 0.00 1.41; H 0.07 -0.06 2.44; N 4.13 2.25 1.43; H 4.19 2.14 2.46; N 2.96 4.33 2.10; H 3.71 3.91 2.68"}}], "denser_layers": "The search stopped once further copies bound over 3.5 eV more weakly than a lone one on PET-MAD. Beyond 16 in the cell further copies bind over 3.5 eV more weakly than a lone one in rev-vdW-DF2, so those rows are forced packings. A real layer may saturate well before that.", "whether_the_methods_agree_on_further_copies": {"margin_eV": 0.05, "on_each_member's_sign": {"agree": 6, "disagree": 3}, "on_each_pair's_order": {"agree": 35, "disagree": 0, "too_close_to_tell": 1}}, "run_times": ["a search for a fragment's layers with the learned potential PET-MAD (104 atoms): 1,012 s on 16 vCPUs (AMD EPYC).", "anneals by molecular dynamics, and relaxations with a learned potential, and not DFT, 9 runs (66 to 98 atoms): 64 to 139 s each on one shared H100.", "relaxations with a learned potential, and not DFT, 9 runs (66 to 98 atoms): 1 s each on one shared H100.", "rev-vdW-DF2 relaxation of a slab in our DFT code, 31 runs (64 to 98 atoms): 28 to 83 s each on 16 vCPUs (AMD EPYC, Intel Xeon).", "rev-vdW-DF2 single point on a slab in our DFT code, with a search for lower electronic states, 11 runs (64 to 98 atoms): 16 to 347 s each on 16 vCPUs (AMD EPYC, Intel Xeon).", "r²SCAN+rVV10 single point on a slab in our DFT code, with a search for lower electronic states, 10 runs (64 to 98 atoms): 90 to 172 s each on 16 vCPUs (AMD EPYC).", "optB88-vdW single point on a slab in our DFT code, with a search for lower electronic states, 10 runs (64 to 98 atoms): 32 to 51 s each on 16 vCPUs (AMD EPYC).", "RPBE single point on a slab in our DFT code, with a search for lower electronic states, 10 runs (64 to 98 atoms): 24 to 42 s each on 16 vCPUs (AMD EPYC).", "rev-vdW-DF2 force constants of an adsorbate by finite differences in our DFT code, 9 runs (66 to 98 atoms): 112 to 168 s each on 16 vCPUs (AMD EPYC)."]}